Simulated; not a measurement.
{"formula": "Li4Y3PuTe8", "space_group": "R-3m", "property": "band gap", "method": {"name": "HSE06, without phonons or spin–orbit coupling", "program": "dft", "known_error": "We have no test on such magnets, and in our tests on four magnetic dioxides of actinides HSE06 missed the measured gap by 0.3 eV on average."}, "notes": ["Whether the gap is direct is left open, since the calculated cell is nearly 4 copies of a smaller one, whose bands it folds together.", "Spin–orbit coupling, which is left out, splits a partly filled f shell, and may change this gap markedly.", "The remaining notes are on the crystal's structure and ground state.", "A partly filled 5f shell has several states in r²SCAN, and a calculation can end in one that is up to 0.1 eV per atom above the lowest, with another gap and another ranking of the magnetic orders.", "r²SCAN+rVV10 can choose the wrong magnetic order, or give one to a crystal that really has none."], "caution": "The crystal's structure or ground state is in some doubt; see the notes after the results.", "values": {"band_gap_eV": 1.35, "gap_type": null, "least_direct_gap_eV": null, "band_gap_with_spin_orbit_eV": null}, "structure": {"cell": {"a": 8.702, "c": 21.033}, "sites": [["Li", "3a", 0, 0, 0], ["Li", "9e", 0.5, 0, 0], ["Y", "9d", 0.5, 0, 0.5], ["Pu", "3b", 0, 0, 0.5], ["Te", "6c", 0, 0, 0.2516], ["Te", "18h", 0.1643, 0.8357, 0.0811]], "relaxed_in": "r²SCAN+rVV10", "starting_structure": "a calculated one from the Alexandria database"}, "ground_state": {"method": "r²SCAN+rVV10", "program": "dft", "energy_above_hull_meV_per_atom": 2, "band_gap_eV": 0.6, "band_gap_with_spin_orbit_eV": 0.53, "magnetic_order": "ferromagnetic", "kind_of_order_is_decided_in_this_method": false}, "notes_on_the_results": {"notes": ["HSE06 with spin–orbit coupling isn't set up here for magnets. The change that the coupling makes in r²SCAN+rVV10 would leave a gap of 1.28 eV, but what it does to this partly filled shell there needn't hold in HSE06.", "The remaining notes are on the crystal's structure and ground state.", "The ground state's moments on plutonium are the spins alone, without the orbital moments that spin–orbit coupling brings. The real moments on plutonium, and their order, may be quite different, or they may vanish.", "The magnetic order is undecided, since the lowest states are too close to rank with confidence."]}, "run_times": {"this_property": ["HSE06 single point with band energies, 2 runs (16 atoms, 16 k-points, bands at 6 k-points, spin-polarised): 13 min each on 16 vCPUs (Intel Xeon).", "PBEsol+U single point, 2 runs (16 atoms, 6 k-points, spin-polarised): 19 to 58 s each on 4 vCPUs (Intel Xeon).", "PBEsol+U search for the lowest filling of the orbitals (16 atoms, 6 k-points, spin-polarised, light settings): 5.3 min on 4 vCPUs (Intel Xeon).", "Together these used 7.2 vCPU-hours."]}}